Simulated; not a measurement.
{"formula": "Sr2TiTaO6", "space_group": "P-1", "property": "refractive index and optical absorption", "method": {"name": "r²SCAN+U by independent particles, moved to HSE06's gap, without excitons, local fields, phonons or spin–orbit coupling", "program": "dft", "known_error": "We have no test on magnets, and in our tests on 54 other crystals with direct gaps over 1.2 eV, it missed the refractive index measured below the gap by 3% on average."}, "notes": ["In a magnet one shift for all transitions is crude, and those within an ion's own shell, which colour many such crystals, are missing.", "Spin–orbit coupling, which is left out, narrows the band gap by an estimated 0.05 eV, and may move the onsets by as much.", "HSE06 can hold up moments and open a false gap in a compound that is really a metal, as many with one d electron or a mixed valence are.", "The onsets share the error of HSE06's gap. In our tests on seven magnetic oxides of Ti or V, HSE06's gap was 0.9 to 2.2 eV wider than the measured one.", "The remaining notes are on the crystal's structure and ground state.", "r²SCAN+U can choose the wrong magnetic order, or give one to a crystal that really has none.", "A U can give moments to a compound with one d electron that really has none, as it does the metal SrVO₃, and VO₂, whose ions really pair.", "With a U, an order of the d orbitals can distort a crystal far more than it really does."], "caution": "Some of these results are doubtful; see the notes after them.", "structure": {"cell": {"a": 5.579, "b": 5.627, "c": 5.638, "alpha": 119.51, "beta": 90.93, "gamma": 118.82}, "sites": [["Sr", "2i", 0.252, 0.5034, 0.7491], ["Ti", "1a", 0, 0, 0], ["Ta", "1f", 0.5, 0, 0.5], ["O", "2i", 0.1977, 0.9722, 0.2742], ["O", "2i", 0.2652, 0.5108, 0.2784], ["O", "2i", 0.2997, 0.0144, 0.7887]], "relaxed_in": "r²SCAN+U (U = 1.4 eV on Ti)", "starting_structure": "a calculated one from the Alexandria database"}, "values": {"refractive_index_at_long_wavelengths": 2.18, "electronic_permittivity": 4.77, "refractive_index_at_589_nm": 2.32, "refractive_index_at_589_nm_by_polarisation": {"at 42° from a": 2.2, "at 41° from c": 2.33, "nearly perpendicular to the ac plane": 2.42}, "birefringence_at_long_wavelengths": 0.113, "birefringence_at_589_nm": 0.224, "abbe_number": null, "onset_of_direct_absorption_at_1_per_μm_eV": 1.81, "onset_above_band_gap_eV": 0.45, "onset_of_direct_absorption_at_10_per_μm_eV": 2.78, "direct_absorption_at_589_nm_per_μm": 3.0, "efficiency_of_an_ideal_solar_cell_0.5_μm_thick_by_direct_absorption_percent": 17.9}, "ground_state": {"method": "r²SCAN+U", "program": "dft", "energy_above_hull_meV_per_atom": 0, "magnetic_order": "antiferromagnetic"}, "notes_on_the_results": {"notes": ["Every transition is moved up by 0.77 eV, which makes the least direct gap 1.57 eV, as in HSE06. The band gap in HSE06 is 1.36 eV, and without phonons nothing is absorbed between the two.", "The transition across r²SCAN+U's least direct gap is forbidden or nearly so: its Kane energy 2|p|²/m is under 0.01 eV. The first transition at that point whose mean Kane energy is 1 eV or more lies 1.43 eV higher.", "The polarisations' onsets lie close together: their spread, from where one reaches 1 per μm to where all do, is 0.07 eV.", "Up to 9 eV, the mean ε₂, smoothed, has peaks of 0.62 at 2.1 eV, 4.3 at 3.1 eV and 6.2 at 6.9 eV.", "Light of 589 nm lies above the direct gap, so the index there is the real part of a complex one, which we haven't tested and which can change fast with the wavelength. The mean index rises by 0.0814 from 656 to 486 nm, for an Abbe number of 16.2, which doesn't count, since the crystal absorbs at or near those wavelengths.", "Sunlight (AM1.5G) offers 34.3 mA/cm² above the band gap of 1.36 eV, of which a film 500 nm thick on a mirror, with no reflection at its front, absorbs 18.6 by direct transitions. With only the radiative loss of a perfect absorber with that gap, a film's efficiency would be 17.9%.", "The remaining notes are on the crystal's structure and ground state.", "The crystal's relaxation began in space group Fm-3m with 10 atoms in the primitive cell, and didn't keep that symmetry."]}, "run_times": {"this_property": ["HSE06 single point with band energies (20 atoms, 36 k-points, bands at 8 k-points, spin-polarised): 1.7 min on 16 vCPUs (AMD EPYC).", "r²SCAN+U single point with independent-particle optics, 2 runs (20 atoms, 150 k-points, spin-polarised): 91 s (1 k-point for the optics, 66 empty bands) and 26 min (97 empty bands) on 16 vCPUs (AMD EPYC).", "Together these used 7.7 vCPU-hours."]}}